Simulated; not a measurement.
{"formula": "FeNi9Si2", "space_group": "P4/mmm", "property": "magnetocrystalline anisotropy and orbital moments", "method": {"name": "r²SCAN with spin–orbit coupling, in the projected form, by second variation, summed by tetrahedra", "program": "dft", "known_error": "On 20 ferromagnetic metals in our tests, given their measured structures and orders, it had the measured easy direction for 16 and the anisotropy constant within a factor of two for 10, but another order can reverse its sign. r²SCAN has no unique form for spins that can tilt. On 60 random magnets with small cells, in the DFT code but with smearing, older PAW data and coarser k-meshes, the spin–orbit part in its multicollinear form, which we trust less, differed from the projected form's by a median of 21%, and had the other sign for 6. In the projected form, second variation came within 10% of self-consistent runs for 56 of the 58 of those that had both."}, "notes": ["These values belong to the calculated collinear order, which may well not be the real one, and another order would have others.", "The anisotropy is for 0 K, and includes the dipolar energy. We haven't tested the orbital moments against measurements.", "An element's sites are numbered as they come in the structure.", "The remaining notes are on the crystal's structure and ground state.", "r²SCAN puts the magnetic metals Cr, Fe and Co too low in energy beside many of their compounds, so one that has been made can seem unstable, most of all where that element is among its competing phases.", "r²SCAN can give a metal moments that are too large, or that the real one lacks, and can choose the wrong order."], "caution": "Some of these results are doubtful; see the notes after them.", "structure": {"cell": {"a": 3.49, "c": 10.41}, "sites": [["Fe", "1a", 0, 0, 0], ["Ni", "1c", 0.5, 0.5, 0], ["Ni", "2e", 0, 0.5, 0.5], ["Ni", "2h", 0.5, 0.5, 0.3356], ["Ni", "4i", 0, 0.5, 0.1694], ["Si", "2g", 0, 0, 0.3346]], "relaxed_in": "r²SCAN", "starting_structure": "a calculated one from the Alexandria database"}, "values": {"anisotropy_constant_MJ_per_m3": -0.044, "anisotropy_energy_meV_per_magnetic_atom": -0.0058, "easy_plane_at_right_angles_to": "c", "direction_is_clear_of_the_k_point_error": false, "spin_magnetisation_T": 0.58, "orbital_moments_μB": {"spins along c": {"Fe": 0.05, "Ni1": 0.041, "Ni3": 0.006, "Ni4": 0.031}, "spins along a": {"Fe": 0.048, "Ni1": 0.042, "Ni3": 0.014, "Ni4": 0.029}}}, "ground_state": {"method": "r²SCAN", "program": "dft", "energy_above_hull_meV_per_atom": 15, "magnetic_order": "ferromagnetic", "kind_of_order_is_decided_in_this_method": false}, "notes_on_the_results": {"notes": ["Spin–orbit coupling is added to the collinear state by second variation. In r²SCAN the spin moments within atomic spheres are Fe 3.25, Ni1 0.78, Ni3 0.25, Ni4 0.56 μB. The magnetic atoms are taken to be those of Fe, Ni1 and Ni4.", "The spins come out lying in the plane at right angles to c. Along c they cost 0.0058 meV per magnetic atom more, so K = −0.044 MJ/m³, to within about 0.025 from the k-points and how they are summed. K is too near its error, so which direction is easier isn't settled.", "In meV per magnetic atom, the energy along a less that along c is made of +0.0167 from spin–orbit coupling in second variation with smearing, −0.0041 from removing the smearing and −0.0185 from the dipolar fields between the atoms (without a sample's shape). Half the change in each element's spin–orbit energy is Fe +0.0075, Ni +0.0096, Si +0.0001. That splits what two elements cause together equally between them, and would add up to the first part if second order were exact.", "Orbital moments are means over a site's atoms, projected on orthogonalised (Löwdin) atomic orbitals, in second variation, and positive where parallel to the atom's spin.", "The anisotropy field 2|K|/M would be 0.193 T, but no field, magnetic hardness or energy product is given as a value, since K's sign isn't settled.", "The dipolar part is summed over the spin density of the run without spin–orbit coupling. It leaves out each atom's field on itself, taking an atom to be all the points that lie nearest to it. With touching spheres as the atoms, it would be −0.0184 meV per magnetic atom, in place of −0.0185.", "In its projected form, r²SCAN sees the spin density only along the direction that is being tested, so a tilt of the spins away from that direction has no exchange field.", "The finest k-mesh has 2,304 points. The directions' energies are summed on it by tetrahedra, which have no smearing but converge more slowly with the k-mesh. The density, the spin and orbital moments and the elements' shares have a Gaussian smearing of 0.1 eV. The PAW data and the cutoff, of 561 eV, are the defaults of the DFT code.", "The remaining notes are on the crystal's structure and ground state.", "The magnetic order is undecided, since the lowest states are too close to rank with confidence."]}, "run_times": {"this_property": ["r²SCAN single point (12 atoms, 288 k-points, spin-polarised): 37 s on 4 vCPUs (Intel Xeon).", "NumPy and SciPy, dipolar sum over the spin density: 9 s on 4 vCPUs (Intel Xeon).", "r²SCAN single point with force-theorem magnetic anisotropy, continued from the converged state (12 atoms, 288 k-points, 2,304-point k-mesh for the non-self-consistent bands, spin-polarised): 5.6 min on 4 vCPUs (Intel Xeon).", "Together these used 25 vCPU-minutes."]}}